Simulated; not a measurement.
{"formula": "AgCd2GaSe2S2", "space_group": "Cm", "property": "surface energy and band edges", "of": {"face": "(0 0 1)", "terminations": ["half a plane of Ag, with S at 1.55 Å beneath it as cut", "half a plane of Ag, with Cd at 0.77 Å beneath it as cut"]}, "method": {"name": "r²SCAN+rVV10 on a slab", "program": "dft"}, "notes": ["The cut leaves half of one plane on each side, and a face that ends in a whole plane can have very different values.", "The cut breaks 4.9 Ag–S (2.55 to 2.59 Å), 3.3 Cd–Se (2.71 Å) and 1.6 Ag–Se (2.66 Å) bonds per nm², for the two new faces together.", "The slab's two sides differ, so its energy and stress are their means, and any pair of numbers is in the order of the terminations.", "The slab is bare and stoichiometric. A learned potential (PET-OMat) chose its cut.", "The remaining notes are on the crystal's structure and ground state.", "r²SCAN+rVV10 puts Cu's and Ag's filled d levels too high, so such a compound's gap is typically 0.6 to 1.1 eV too narrow, and can close."], "caution": "Some of these results are doubtful; see the notes after them.", "values": {"mean_surface_energy_J_per_m2": null, "ionisation_energy_eV": null, "electron_affinity_eV": null}, "structure": {"cell": {"a": 14.988, "b": 4.046, "c": 7.223, "beta": 115.86}, "sites": [["Ag", "2a", 0, 0, 0], ["Cd", "2a", 0.2117, 0, 0.882], ["Cd", "2a", 0.7344, 0, 0.4397], ["Ga", "2a", 0.4801, 0, 0.4591], ["Se", "2a", 0.3009, 0, 0.2993], ["Se", "2a", 0.8032, 0, 0.8294], ["S", "2a", 0.024, 0, 0.6654], ["S", "2a", 0.5487, 0, 0.2384]], "relaxed_in": "r²SCAN+rVV10", "starting_structure": "a calculated one from the Alexandria database", "slab": {"atoms": 48, "thickness_A": 19.5, "surface_cell": {"a": 7.76, "b": 8.09, "gamma": 105.1}}}, "ground_state": {"method": "r²SCAN+rVV10", "program": "dft", "energy_above_hull_meV_per_atom": 84, "magnetic_order": "none"}, "notes_on_the_results": {"notes": ["Those differ slightly, which adds to the error of any difference between the runs, and can by itself fail a check.", "As cut, the slab seems to have an electric field inside, from a polar cut or from charge that passes between its sides, and it wasn't relaxed. Another termination of this face needn't have one. Such a field tilts a slab's levels, and makes its energy depend on its thickness. So its figures are unreliable, and none is given as a value.", "The remaining notes are on the crystal's structure and ground state.", "Learned potentials relaxed some other structures of this formula and put them higher, and DFT didn't calculate them, so one may still be lower."], "on_the_method": {"known_error": "None applies, since it gives no value."}}, "run_times": {"this_property": ["The learned potential PET-OMat, first guess at the structure, which DFT may not use (8 atoms): 10 s on 4 vCPUs (AMD EPYC).", "The learned potential PET-OMat, screening and relaxations of candidate slabs, 5 runs (at most 128 atoms): from 51 s (1 face) to 3.6 min (14 faces) on 16 vCPUs (AMD EPYC), summing to 7.8 min.", "r²SCAN+rVV10 relaxation in a fixed cell, 2 runs (48 atoms, cell with vacuum): 1.8 min (9 k-points, 7 steps) and 3.4 min (8 k-points, 10 steps) on 16 vCPUs (AMD EPYC).", "r²SCAN+rVV10 single point (48 atoms, 12 k-points, cell with vacuum): 77 s on 16 vCPUs (Intel Xeon).", "r²SCAN+rVV10 single point, 4 runs (8 atoms): from 22 s (168 k-points) to 41 s (153 k-points) on 4 vCPUs, summing to 2.0 min.", "r²SCAN+rVV10 single point (48 atoms, 9 k-points, cell with vacuum): 5 s on one H100 GPU.", "r²SCAN+rVV10 relaxation in a fixed cell, 2 runs (72 atoms, cell with vacuum, 7 steps): 3.7 min (8 k-points) and 4.3 min (9 k-points) on 16 vCPUs (Intel Xeon).", "r²SCAN+rVV10 single point, 23 runs: from 20 s (48 atoms, 4 k-points, cell with vacuum) to 11 min (48 atoms, 49 k-points, cell with vacuum) on 16 vCPUs, summing to 63 min.", "r²SCAN+rVV10 single point with band energies, 2 runs (72 atoms, cell with vacuum): 1.8 min (9 k-points, bands at 14 k-points) and 3.6 min (12 k-points, bands at 17 k-points) on 16 vCPUs.", "r²SCAN+rVV10 single point with band energies, 2 runs (8 atoms, bands at 1 k-point): 12 s (108 k-points) and 28 s (80 k-points) on 4 vCPUs (Intel Xeon).", "HSE06 single point, 3 runs: from 25 s (8 atoms, 80 k-points) to 10 min (48 atoms, 6 k-points, cell with vacuum) on 16 vCPUs (Intel Xeon), summing to 16 min.", "HSE06 single point (8 atoms, 80 k-points): 1.7 min on 16 vCPUs (AMD EPYC).", "Together these used 29 vCPU-hours and 5 s of an H100.", "These runs were for 7 cuts of its faces together."]}}